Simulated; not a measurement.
{"formula": "BaSr5O6", "space_group": "C2/m", "property": "electric field gradients and quadrupole couplings", "method": {"name": "r²SCAN", "program": "dft", "known_error": "In our tests on 74 crystals, 83 quadrupole couplings of various elements lay typically 10% from the measured ones, and within 25% four times in five, though small ones can be far off."}, "notes": ["The gradients are for atoms at rest. Vzz is the tensor's principal value of largest size. A coupling is the size of eQVzz/h, for the isotope's tabulated quadrupole moment Q (Stone, IAEA, INDC(NDS)-0833, 2021). A site's number counts its element's sites in the structure's order.", "The remaining notes are on the crystal's structure and ground state.", "The gap in r²SCAN is typically 20 to 30% too narrow, by our tests."], "caution": "Some of these results are doubtful; see the notes after them.", "values": {"sites": {"Ba": {"Vzz_1e21_V_per_m2": 1.41, "asymmetry": 0.46, "isotope": "137Ba", "quadrupole_coupling_size_MHz": 8.03, "highest_NQR_line_MHz": 4.16}, "Sr1": {"Vzz_1e21_V_per_m2": -4.51, "asymmetry": 0.88, "isotope": "87Sr", "quadrupole_coupling_size_MHz": 33.2, "highest_NQR_line_MHz": 5.18}, "Sr2": {"Vzz_1e21_V_per_m2": -1.72, "asymmetry": 0.13, "isotope": "87Sr", "quadrupole_coupling_size_MHz": 12.7, "highest_NQR_line_MHz": 2.12}, "Sr3": {"Vzz_1e21_V_per_m2": 2.58, "asymmetry": 0.37, "isotope": "87Sr", "quadrupole_coupling_size_MHz": 19.1, "highest_NQR_line_MHz": 3.14}, "O1": {"Vzz_1e21_V_per_m2": -1.35, "asymmetry": 0.39, "Vzz_axis": "along its bonds to Ba and Sr", "isotope": "17O", "quadrupole_coupling_size_MHz": 0.833, "highest_NQR_line_MHz": 0.243}, "O2": {"Vzz_1e21_V_per_m2": -1.35, "asymmetry": 0.19, "Vzz_axis": "along its bonds to Ba and Sr", "isotope": "17O", "quadrupole_coupling_size_MHz": 0.833, "highest_NQR_line_MHz": 0.248}}}, "structure": {"cell": {"a": 6.405, "b": 11.094, "c": 6.397, "beta": 109.5}, "sites": [["Ba", "2a", 0, 0, 0], ["Sr", "2d", 0, 0.5, 0.5], ["Sr", "4g", 0, 0.3335, 0], ["Sr", "4h", 0, 0.1682, 0.5], ["O", "4i", 0.2595, 0, 0.7438], ["O", "8j", 0.2426, 0.3275, 0.7458]], "relaxed_in": "r²SCAN", "starting_structure": "a calculated one from the Alexandria database"}, "ground_state": {"method": "r²SCAN", "program": "dft", "energy_above_hull_meV_per_atom": 16, "magnetic_order": "none"}, "notes_on_the_results": {"notes": ["By Löwdin's projections, O1's p orbital along the axis of Vzz holds 1.68 electrons, and the two across it 1.66 each on average; O2's p orbital along the axis of Vzz holds 1.68 electrons, and the two across it 1.66 each on average. These counts move charge from anions to cations, so they compare only between sites with like neighbours, and to about 0.03 electron. In our tests an imbalance of under 0.2 electron followed the gradient poorly.", "Where the asymmetry is near 1, Vzz's sign and axis say little."]}, "run_times": {"this_property": ["r²SCAN single point with electric field gradients (12 atoms, 192 k-points): 15 s on 4 vCPUs (AMD EPYC).", "r²SCAN single point (12 atoms, 192 k-points): 21 s on 4 vCPUs (AMD EPYC).", "Together these used 2.4 vCPU-minutes."]}}